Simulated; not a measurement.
{"formula": "CsAuI2", "space_group": "C2/m", "property": "band gap", "method": {"name": "HSE06, without phonons or spin–orbit coupling, but for the values that name the coupling", "program": "dft", "known_error": "In our tests on 150 semiconductors to which it gave 1 to 4 eV, HSE06 missed the measured gap by 0.3 eV on average, and was up to about 1 eV too narrow in ionic ones."}, "notes": ["The change that spin–orbit coupling makes to the gap is from HSE06 made self-consistent with it.", "In our tests on 16 gaps under 4 eV, HSE06 with the coupling was 0.2 eV narrower than measured on average, and it can be 1 eV narrower in an ionic crystal.", "Coordinates of k are in the reciprocal axes of the conventional cell."], "caution": "The crystal's structure or ground state is in some doubt; see the notes after the results.", "structure": {"cell": {"a": 6.845, "b": 6.68, "c": 7.795, "beta": 110.47}, "sites": [["Cs", "2a", 0, 0, 0], ["Au", "2c", 0, 0, 0.5], ["I", "4i", 0.3789, 0, 0.7221]], "relaxed_in": "r²SCAN+rVV10", "starting_structure": "a calculated one from the Alexandria database"}, "values": {"band_gap_eV": 3.84, "gap_type": "indirect", "valence_top_at": "zone-boundary point k = (0.5, 0.5, −0.5)", "conduction_bottom_at": "Γ", "least_direct_gap_eV": 4.15, "least_direct_gap_at": "Γ", "band_gap_with_spin_orbit_eV": 3.66, "least_direct_gap_with_spin_orbit_eV": 3.95}, "ground_state": {"method": "r²SCAN+rVV10", "program": "dft", "energy_above_hull_meV_per_atom": 97, "band_gap_eV": 3.11, "band_gap_with_spin_orbit_eV": 2.92, "magnetic_order": "none"}, "notes_on_the_results": {"notes": ["The remaining notes are on the crystal's structure and ground state.", "The crystal's relaxation moved far from the starting structure.", "Another structure of this formula, one from Alexandria in space group P3_121, lies 8 meV per atom below the crystal."]}, "run_times": {"this_property": ["HSE06 single point with band energies, 2 runs (4 atoms): 8 s (30 k-points, bands at 2 k-points) and 9 s (45 k-points, bands at 8 k-points) on 16 vCPUs.", "HSE06+SOC single point with band energies (4 atoms, 30 k-points, bands at 2 k-points): 37 s on 16 vCPUs (AMD EPYC).", "Together these used 14 vCPU-minutes."]}}